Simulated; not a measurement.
{"material": "Pd(111) on Bi₂O₃(010) (bismite structure)", "family": "metal films on oxides and halides", "design": {"metal": "Pd(111)", "substrate": "Bi2O3(010)"}, "interface": "Pd(111) on Bi₂O₃(010) (bismite structure)", "metal_structure": "fcc", "model": "A clean film on a clean face, at 0 K. It is strained to a common cell with at least six of its atoms to a layer, and never to a smaller one or a multiple of that, even where the two lattices match, so it usually meets the face at many different sites. The work of adhesion is the work to part them, or twice the metal's surface energy if that is less. The contact angle follows from it by the Young–Dupré equation.", "method": "r²SCAN+rVV10 with PAW at 450 eV, in the DFT code. The learned potential PET-MAD searched for the face's reconstruction and the film's placing, and DFT relaxed the lowest that it found, with the ceramic's lower half held and the film's outer layers rigid. There is no dipole correction. Each material's crystal and surface energy, and an insulator's band edges, were calculated once beforehand, and aren't among this design's timed runs.", "check_against_measurements": {"summary": "The work of adhesion was compared with published wetting, mostly read at second hand (Harding 1970, Ogino 1973, Li 1992, Gladkikh 2015, and others). Nearly all is of liquid drops, whose works were divided by 0.78, the median ratio of the liquids' measured tensions to the calculated surface energies. On 46 pairs, changes were 0.73 J/m² off, against 0.84 for predicting none, but changes of substrate alone were no better than predicting none, and Fe, Co and Ni on silica came out about 1 J/m² too low. So the least change is supported only for a change of metal. A single contact angle, fitted to all pairs, does better, at 0.60. Pairs that reacted in the laboratory were left out, though some are allowed here, such as Ti on MgO. The angle was not scored, and the height and the barrier are unchecked. Three pairs that were found later, on Y₂O₃ and BaTiO₃, were missed by 0.4 to 0.6 J/m², and leave those figures nearly as they are. Only 16 of the listed crystals were compared, so the rest are unchecked, as are films of Sb, Bi and compounds.", "properties": {"work of adhesion": {"bar": "missed, with an error in a change of 0.73 J/m² where at most 0.45 was allowed, and 73% of signs right where 80% were needed", "least_change_taken_as_resolved": "0.8 J/m²"}}, "failed": {"a work of adhesion's change between two substrates": "an error in a change of 0.68 J/m², against a bar of 0.45 and 0.60 for predicting no change"}}, "warnings": ["There is no spin–orbit coupling, which weakens the bonds of metallic bismuth, and lowers the conduction edge of a compound of lead or bismuth."], "work_of_adhesion_J_per_m2": 1.03, "work_to_part_J_per_m2": 1.03, "work_to_part_before_sides_relax_J_per_m2": 1.19, "work_to_part_by_PET_MAD_J_per_m2": 0.65, "given_back_as_sides_relax_J_per_m2": {"film": 0.04, "ceramic": 0.11}, "contact_angle_degrees": 117, "metal_surface_energy_J_per_m2": 1.89, "ceramic_surface_energy_mean_of_both_faces_J_per_m2": 0.48, "first_layer_above_highest_ceramic_atom_angstrom": 2.09, "first_layer_to_nearest_ceramic_atom": {"Pd–O": {"least_angstrom": 2.09, "mean_angstrom": 3.23, "film_atoms": 12, "film_atoms_near_the_least": 2, "near_means_within_angstrom": 0.35}, "Pd–Bi": {"least_angstrom": 2.59, "mean_angstrom": 3.3, "film_atoms": 12, "film_atoms_near_the_least": 4, "near_means_within_angstrom": 0.35}}, "in_the_top_angstrom_of_a_cell_of_the_bare_face": "1 O and 1 Bi", "area_angstrom2": 80.5, "film_principal_strains": [0.0485, -0.0245], "angle_as_laid_between_film_shortest_in_plane_bond_and_face_shortest_repeat_degrees": 25.1, "k_mesh": [4, 3, 1], "electron_barrier_with_HSE06_edges_eV": 1.7, "ceramic_HSE06_gap_on_its_mesh_eV": 3.32, "barrier_range_over_the_middle_atoms_eV": 0.09, "barrier_definition": "The bulk's HSE06 conduction edge, lined up on the electrostatic potential at the slab's middle atoms, less the slab's r²SCAN+rVV10 Fermi level. The range is the span of those atoms' line-ups. That span is between single sites of a thin, relaxed slab, and isn't the mean's error. In 173 test designs the innermost atoms alone moved the mean by at most about 0.25 eV.", "bulk_HSE06_and_r2SCAN_edges_seconds_on_16_CPUs": 382, "crystals": ["Bi₂O₃ is indexed in P21/c, with a = 5.855 Å, b = 8.078 Å, c = 7.450 Å, β = 112.7°, as DFT relaxed it. It started from the Crystallography Open Database's entry 1526458, which PET-MAD relaxed first."], "structure_relaxed_by_PET_MAD": {"cell_angstrom": [[-5.191, -5.402, 0.0], [9.71, -5.402, 0.0], [0.0, 0.0, 35.21]], "elements": ["O", "O", "Bi", "Bi", "O", "O", "Bi", "Bi", "O", "O", "O", "O", "Bi", "Bi", "O", "O", "Bi", "Bi", "O", "O", "O", "O", "Bi", "Bi", "O", "O", "Bi", "Bi", "O", "O", "O", "O", "Bi", "Bi", "O", "O", "Bi", "Bi", "O", "O", "O", "O", "Bi", "Bi", "O", "O", "Bi", "Bi", "O", "O", "O", "O", "Bi", "Bi", "O", "O", "Bi", "Bi", "O", "O", "O", "O", "Bi", "Bi", "O", "O", "Bi", "Bi", "O", "O", "O", "O", "Bi", "Bi", "O", "O", "Bi", "Bi", "O", "O", "Pd", "Pd", "Pd", "Pd", "Pd", "Pd", "Pd", "Pd", "Pd", "Pd", "Pd", "Pd", "Pd", "Pd", "Pd", "Pd", "Pd", "Pd", "Pd", "Pd", "Pd", "Pd", "Pd", "Pd", "Pd", "Pd", "Pd", "Pd", "Pd", "Pd", "Pd", "Pd", "Pd", "Pd", "Pd", "Pd", "Pd", "Pd", "Pd", "Pd", "Pd", "Pd", "Pd", "Pd", "Pd", "Pd", "Pd", "Pd"], "positions_angstrom": [[-0.952, -1.35, 5.5], [1.308, -6.751, 5.5], [7.141, -5.429, 5.571], [-0.309, -5.429, 5.571], [0.752, -3.904, 6.56], [3.011, -9.305, 6.56], [5.228, -8.331, 6.684], [2.968, -2.929, 6.684], [-2.055, -4.035, 6.834], [5.395, -4.035, 6.834], [6.574, -6.538, 7.316], [-0.876, -6.538, 7.316], [-0.563, -2.336, 7.325], [1.696, -7.738, 7.325], [3.871, -6.848, 7.411], [1.611, -1.447, 7.411], [-2.478, -5.247, 8.508], [4.972, -5.247, 8.508], [5.405, -9.269, 8.543], [3.145, -3.868, 8.543], [-0.54, -3.952, 9.518], [6.91, -3.952, 9.518], [1.177, -5.293, 9.622], [8.627, -5.293, 9.622], [7.51, -6.836, 10.712], [0.059, -6.836, 10.712], [5.326, -7.865, 10.757], [3.067, -2.463, 10.757], [2.857, -6.67, 10.879], [0.598, -1.268, 10.879], [1.664, -4.162, 11.366], [3.924, -9.563, 11.366], [-0.855, -2.944, 11.454], [1.404, -8.346, 11.454], [-3.024, -3.975, 11.466], [4.427, -3.975, 11.466], [3.322, -5.523, 12.61], [-4.128, -5.523, 12.61], [5.06, -6.896, 12.72], [-2.39, -6.896, 12.72], [-0.92, -1.485, 13.612], [1.336, -6.887, 13.624], [7.034, -5.515, 13.727], [-0.417, -5.51, 13.747], [0.707, -3.96, 14.856], [2.976, -9.377, 14.84], [5.138, -8.322, 14.882], [2.866, -2.913, 14.876], [-2.073, -4.134, 14.99], [5.38, -4.15, 14.986], [6.579, -6.656, 15.455], [-0.876, -6.65, 15.476], [-0.633, -2.428, 15.57], [1.634, -7.863, 15.563], [3.766, -6.809, 15.573], [1.503, -1.404, 15.59], [-2.58, -5.229, 16.742], [4.873, -5.265, 16.729], [5.439, -9.212, 16.883], [3.157, -3.882, 16.842], [-0.649, -3.957, 17.808], [6.821, -3.968, 17.854], [1.132, -5.329, 17.78], [8.624, -5.307, 17.892], [7.558, -6.884, 18.993], [0.061, -6.852, 18.961], [5.417, -7.781, 19.031], [3.091, -2.386, 18.944], [2.79, -6.656, 18.96], [0.567, -1.244, 19.029], [1.617, -4.088, 19.43], [3.942, -9.505, 19.57], [-0.76, -2.996, 19.744], [1.397, -8.368, 19.737], [-2.971, -3.96, 19.723], [4.412, -3.941, 19.66], [3.212, -5.404, 20.653], [-4.148, -5.412, 20.763], [4.976, -6.684, 20.903], [-2.511, -6.977, 20.923], [-2.65, -10.33, 23.128], [-0.044, -9.007, 22.949], [2.452, -7.664, 22.953], [-0.077, -11.748, 22.945], [2.356, -10.344, 22.988], [4.89, -9.017, 23.012], [2.274, -13.068, 22.97], [4.703, -11.755, 23.109], [7.389, -10.332, 23.039], [4.654, -14.422, 22.944], [-2.476, -7.61, 22.878], [0.058, -6.31, 22.982], [-4.22, -10.433, 25.268], [-1.655, -9.04, 25.23], [0.888, -7.732, 25.233], [-1.756, -11.782, 25.245], [0.731, -10.438, 25.209], [3.295, -9.08, 25.244], [0.658, -13.132, 25.246], [3.168, -11.774, 25.282], [5.737, -10.42, 25.269], [3.095, -14.463, 25.252], [5.649, -13.142, 25.224], [-1.547, -6.375, 25.244], [-0.607, -5.08, 27.463], [-3.259, -9.132, 27.463], [-0.719, -7.781, 27.463], [1.82, -6.431, 27.463], [-0.831, -10.482, 27.463], [1.708, -9.132, 27.463], [4.248, -7.781, 27.463], [1.596, -11.832, 27.463], [4.136, -10.482, 27.463], [6.675, -9.132, 27.463], [4.024, -13.183, 27.463], [6.563, -11.832, 27.463], [-2.487, -10.482, 29.71], [0.052, -9.132, 29.71], [2.592, -7.781, 29.71], [-0.06, -11.832, 29.71], [2.48, -10.482, 29.71], [5.019, -9.132, 29.71], [2.368, -13.183, 29.71], [4.907, -11.832, 29.71], [7.447, -10.482, 29.71], [4.795, -14.533, 29.71], [-2.375, -7.781, 29.71], [0.164, -6.431, 29.71]]}, "structure_relaxed_by_DFT": {"cell_angstrom": [[-5.191, -5.402, 0.0], [9.71, -5.402, 0.0], [0.0, 0.0, 35.21]], "elements": ["O", "O", "Bi", "Bi", "O", "O", "Bi", "Bi", "O", "O", "O", "O", "Bi", "Bi", "O", "O", "Bi", "Bi", "O", "O", "O", "O", "Bi", "Bi", "O", "O", "Bi", "Bi", "O", "O", "O", "O", "Bi", "Bi", "O", "O", "Bi", "Bi", "O", "O", "O", "O", "Bi", "Bi", "O", "O", "Bi", "Bi", "O", "O", "O", "O", "Bi", "Bi", "O", "O", "Bi", "Bi", "O", "O", "O", "O", "Bi", "Bi", "O", "O", "Bi", "Bi", "O", "O", "O", "O", "Bi", "Bi", "O", "O", "Bi", "Bi", "O", "O", "Pd", "Pd", "Pd", "Pd", "Pd", "Pd", "Pd", "Pd", "Pd", "Pd", "Pd", "Pd", "Pd", "Pd", "Pd", "Pd", "Pd", "Pd", "Pd", "Pd", "Pd", "Pd", "Pd", "Pd", "Pd", "Pd", "Pd", "Pd", "Pd", "Pd", "Pd", "Pd", "Pd", "Pd", "Pd", "Pd", "Pd", "Pd", "Pd", "Pd", "Pd", "Pd", "Pd", "Pd", "Pd", "Pd", "Pd", "Pd"], "positions_angstrom": [[-0.952, -1.35, 5.5], [1.308, -6.751, 5.5], [7.141, -5.429, 5.571], [-0.309, -5.429, 5.571], [0.752, -3.904, 6.56], [3.011, -9.305, 6.56], [5.228, -8.331, 6.684], [2.968, -2.929, 6.684], [-2.055, -4.035, 6.834], [5.395, -4.035, 6.834], [6.574, -6.538, 7.316], [-0.876, -6.538, 7.316], [-0.563, -2.336, 7.325], [1.696, -7.738, 7.325], [3.871, -6.848, 7.411], [1.611, -1.447, 7.411], [-2.478, -5.247, 8.508], [4.972, -5.247, 8.508], [5.405, -9.269, 8.543], [3.145, -3.868, 8.543], [-0.54, -3.952, 9.518], [6.91, -3.952, 9.518], [1.177, -5.293, 9.622], [8.627, -5.293, 9.622], [7.51, -6.836, 10.712], [0.059, -6.836, 10.712], [5.326, -7.865, 10.757], [3.067, -2.463, 10.757], [2.857, -6.67, 10.879], [0.598, -1.268, 10.879], [1.664, -4.162, 11.366], [3.924, -9.563, 11.366], [-0.855, -2.944, 11.454], [1.404, -8.346, 11.454], [-3.024, -3.975, 11.466], [4.427, -3.975, 11.466], [3.322, -5.523, 12.61], [-4.128, -5.523, 12.61], [5.06, -6.896, 12.72], [-2.39, -6.896, 12.72], [-0.939, -1.495, 13.618], [1.317, -6.901, 13.632], [7.035, -5.519, 13.714], [-0.416, -5.515, 13.737], [0.689, -3.964, 14.87], [2.957, -9.382, 14.85], [5.12, -8.321, 14.854], [2.85, -2.912, 14.86], [-2.083, -4.138, 14.97], [5.366, -4.151, 14.966], [6.56, -6.654, 15.444], [-0.891, -6.647, 15.471], [-0.662, -2.438, 15.568], [1.609, -7.873, 15.562], [3.759, -6.808, 15.554], [1.498, -1.398, 15.579], [-2.597, -5.236, 16.72], [4.852, -5.271, 16.703], [5.424, -9.232, 16.838], [3.146, -3.894, 16.812], [-0.632, -3.93, 17.805], [6.829, -3.954, 17.847], [1.122, -5.308, 17.752], [8.625, -5.286, 17.859], [7.56, -6.863, 18.971], [0.072, -6.84, 18.955], [5.42, -7.763, 18.979], [3.101, -2.369, 18.926], [2.782, -6.648, 18.922], [0.55, -1.216, 19.012], [1.643, -4.087, 19.408], [3.952, -9.488, 19.536], [-0.777, -2.972, 19.726], [1.41, -8.362, 19.724], [-2.973, -3.945, 19.644], [4.414, -3.93, 19.629], [3.222, -5.398, 20.613], [-4.134, -5.378, 20.74], [4.979, -6.683, 20.829], [-2.522, -6.962, 20.878], [-2.675, -10.353, 23.068], [-0.059, -9.017, 22.94], [2.426, -7.677, 22.929], [-0.095, -11.767, 22.909], [2.329, -10.361, 22.968], [4.862, -9.038, 22.972], [2.255, -13.082, 22.961], [4.68, -11.759, 23.047], [7.332, -10.339, 23.023], [4.624, -14.434, 22.956], [-2.488, -7.637, 22.853], [0.022, -6.323, 22.979], [-4.209, -10.434, 25.234], [-1.669, -9.051, 25.179], [0.878, -7.738, 25.208], [-1.753, -11.793, 25.197], [0.733, -10.447, 25.181], [3.29, -9.084, 25.206], [0.654, -13.148, 25.204], [3.171, -11.781, 25.238], [5.726, -10.431, 25.228], [3.092, -14.472, 25.229], [5.642, -13.136, 25.193], [-1.549, -6.379, 25.211], [-0.588, -5.091, 27.416], [-3.239, -9.142, 27.416], [-0.7, -7.792, 27.416], [1.84, -6.441, 27.416], [-0.812, -10.492, 27.416], [1.728, -9.142, 27.416], [4.267, -7.792, 27.416], [1.616, -11.843, 27.416], [4.155, -10.492, 27.416], [6.694, -9.142, 27.416], [4.043, -13.193, 27.416], [6.582, -11.843, 27.416], [-2.468, -10.492, 29.662], [0.072, -9.142, 29.662], [2.611, -7.792, 29.662], [-0.04, -11.843, 29.662], [2.499, -10.492, 29.662], [5.039, -9.142, 29.662], [2.387, -13.193, 29.662], [4.927, -11.843, 29.662], [7.466, -10.492, 29.662], [4.815, -14.544, 29.662], [-2.356, -7.792, 29.662], [0.184, -6.441, 29.662]]}, "notes_on_the_results": {"warnings": ["The ceramic itself would cleave for less than the work of adhesion, at 0.96 J/m²."]}, "run_times": ["search of a film's placings with PET-MAD (128 atoms): 104 s on 16 vCPUs (AMD EPYC).", "r²SCAN+rVV10 relaxation of a slab, 5 runs (48 to 128 atoms): 50 to 420 s each on 16 vCPUs (AMD EPYC, Intel Xeon).", "r²SCAN+rVV10 levels of a slab (128 atoms): 177 s on 16 vCPUs (AMD EPYC)."]}